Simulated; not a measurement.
{"formula": "AgMg5Se6", "space_group": "C2/m", "property": "plasma frequency and Fermi velocity", "method": {"name": "r²SCAN", "program": "The DFT code and BoltzTraP2 26.3.1", "known_error": "In our tests on 28 metals, its plasma frequencies missed the measured ones by 13% in the median and were mostly too high, most of all in the magnets Fe and FeSn, at 1.7 and 2.6 times the measured."}, "notes": ["BoltzTraP2 interpolated the bands from 654 irreducible k-points. The sums over the Fermi surface are at 300 K, without spin–orbit coupling. The plasma frequency is Drude's, unscreened. All electrons are taken to have one mean free path λ, which isn't calculated. Correlations that make electrons heavier are left out."], "values": {"plasma_frequency_eV": 1.68, "rms_fermi_velocity_1e5_m_per_s": 2.19, "resistivity_times_mean_free_path_1e-16_ohm_m2": 43.3, "lowest_plasma_frequency_eV": 1.12, "highest_plasma_frequency_eV": 2.18, "resistivity_times_mean_free_path_along_best_axis_1e-16_ohm_m2": 30.3, "resistivity_times_mean_free_path_along_worst_axis_1e-16_ohm_m2": 70.6}, "structure": {"cell": {"a": 6.776, "b": 11.605, "c": 6.776, "beta": 110.94}, "sites": [["Ag", "2a", 0, 0, 0], ["Mg", "2d", 0, 0.5, 0.5], ["Mg", "4g", 0, 0.3344, 0], ["Mg", "4h", 0, 0.1604, 0.5], ["Se", "4i", 0.2644, 0, 0.7408], ["Se", "8j", 0.2458, 0.1685, 0.2501]], "relaxed_in": "r²SCAN", "starting_structure": "a calculated one from the Alexandria database"}, "ground_state": {"method": "r²SCAN", "program": "dft", "energy_above_hull_meV_per_atom": 67, "magnetic_order": "none"}, "notes_on_the_results": {"notes": ["The plasma frequency is 2.18 eV at 7° from [101], 1.56 along b and 1.12 at 7° from [10−1], with a root mean square of 1.68. On their own k-mesh, these sums have 0.47 states per eV and atom at the Fermi level.", "The resistivity times λ is 30.3 × 10⁻¹⁶ Ω m² at 8° from [101], 45.3 along b and 70.6 at 8° from [10−1], with a harmonic mean of 43.3.", "The remaining notes are on the crystal's structure and ground state.", "The ground state's Fermi level lies about 0.6 eV below a gap of about 1.6 eV, with 1 hole between them for every 12 atoms."]}, "run_times": {"this_property": ["r²SCAN single point with band energies, 5 runs (12 atoms, 192 k-points): from 21 s (bands at 654 k-points) to 44 s (bands at 320 k-points) on 16 vCPUs, summing to 2.5 min.", "BoltzTraP2, band interpolation and Boltzmann transport, 3 runs (12 atoms, 5 bands): from 3 s (86 irreducible k-points) to 4 s (654 irreducible k-points) on 4 vCPUs (AMD EPYC), summing to 10 s.", "Together these used 40 vCPU-minutes."]}}